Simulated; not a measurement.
{"formula": "MnPd4Pt4", "space_group": "I4/mmm", "property": "Bader charges", "method": {"name": "r²SCAN, with Bader's analysis of the density", "program": "our DFT code", "known_error": "In our tests on over 100 crystals, our DFT code's and VASP's mean charges of an element differed by 0.01 e in the median, and by about 0.3 e at most, in perchlorates, where our DFT code's match a calculation with all the electrons."}, "notes": ["A Bader charge is not an oxidation state: in a salt it's usually smaller, and in an alloy it also counts how the atoms share the space.", "Our own script averages the atoms' charges, and gives any maximum of the density on a bond between two like atoms of a non-metal or metalloid to those atoms.", "Electrons between the atoms, as in an electride, count as an atom's unless the density has a maximum there.", "The values leave out spin–orbit coupling.", "The remaining notes are on the crystal's structure and ground state.", "r²SCAN can give a metal moments that are too large, or that the real one lacks, and can choose the wrong order."], "values": {"mean_charges_e": {"Mn": 1.09, "Pd": 0.01, "Pt": -0.29}, "mean_basin_volumes_Å3": {"Mn": 9.7, "Pd": 14.6, "Pt": 16.8}}, "structure": {"cell": {"a": 8.293, "c": 3.932}, "sites": [["Mn", "2a", 0, 0, 0], ["Pd", "8i", 0.3302, 0, 0], ["Pt", "8h", 0.3358, 0.3358, 0]], "relaxed_in": "r²SCAN", "starting_structure": "a calculated one from the Alexandria database"}, "ground_state": {"method": "r²SCAN", "program": "our DFT code", "energy_above_hull_meV_per_atom": 20, "magnetic_order": "ferromagnetic"}, "run_times": {"this_property": ["Our DFT code, r²SCAN single point with Bader charges (9 atoms, 1,280 k-points, spin-polarised): 47 s on 16 vCPUs (AMD EPYC)."]}}